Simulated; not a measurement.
{"material": "amorphous La₇₅Y₁₃Al₁₂ oxide", "family": "amorphous high-κ oxides", "design": {"base": "La", "second": "Y", "second_percent": 13, "third": "Al", "third_percent": 12, "fourth": null, "fourth_percent": 0, "nitrogen": 0}, "nominal_atomic_percent": {"Al": 4.8, "La": 30.0, "O": 60.0, "Y": 5.2}, "method": "One cell of this glass, which learned potentials quenched from the melt and DFT then relaxed. One cell's values scatter about the glass's. Springs kept the hot anions from pairing. So fast a quench leaves more disorder than a real glass has, and the composition may really crystallise or unmix. VASP then calculated the cells in r²SCAN+rVV10 at one k-point, without spin. A cell counts as relaxed if no force is over 0.15 eV/Å. A learned potential proposes how the ions follow a strain or a field, and directions in which it slides are pinned. That can leave one cell's modulus a fifth too high. The moduli are Voigt's averages, an upper bound. Neighbours are counted within 1.32 times the cation's usual distance to its three nearest anions, and their means are over the cations. The mean bond length averages each kind of bond's median. The formation energy is from the elements' crystals and molecules, whose runs had their own cutoff and k-meshes, with no correction. The electrons' responses are plain r²SCAN's. The spectrum is of independent electrons on a finer mesh, with the empty bands raised by HSE06's shift. Tauc's line is fitted where α is 30,000 to 200,000 per cm, and no gap is given where it ends well below the cells' lowest transitions. The index is at 633 nm, from ε∞ in a finite field, with that spectrum's dispersion.", "check_against_measurements": {"summary": "Against measurements on dense films and bulk glasses of oxides and oxynitrides, this method's mean error, and its root-mean-square error in a change, were: density 1% low and 5% (45 cases); Young's modulus 18% low and 21% (29 cases); index 1% high and 3% (34 cases); dielectric constant κ 3% low and 37% (76 cases); Tauc gap 13% low and 23% (31 cases, and 1 with no value). Over amorphous materials of all sorts, they were 1% high and 2% for 50 bond lengths, and 1% high and 13% for 53 coordination numbers. No formation energy or thermal conductivity was compared.", "properties": {"density": {"bar": "met", "least_change_taken_as_resolved": "12%"}, "Young's modulus": {"bar": "missed, with an error in a change of 21% (23% among films), against a bar of 11% and 64% for predicting no change", "least_change_taken_as_resolved": "26%"}, "refractive index": {"bar": "missed, with an error in a change of 4.1% among films, against a bar of 3.5% and 19% for predicting no change", "least_change_taken_as_resolved": "7%"}, "dielectric constant κ": {"bar": "missed, with an error in a change of 37% (45% among films), against a bar of 15% and 90% for predicting no change", "least_change_taken_as_resolved": "57%"}, "Tauc gap": {"bar": "missed, with an error in a change of 23%, against a bar of 9% and 39% for predicting no change", "least_change_taken_as_resolved": "26%"}, "mean bond length": {"bar": "missed, with an error in a change of 2.7% among films, against a bar of 2% and 22% for predicting no change", "least_change_taken_as_resolved": "4%"}, "mean coordination number": {"bar": "missed, with an error in a change of 13% (15% among films), against a bar of 10% and 69% for predicting no change", "least_change_taken_as_resolved": "17%"}}}, "known_limit": "In the comparison with measurements, five of nine films with much La or Zr had a calculated κ of 1.6 to 1.8 times the measured one, though two of LaLuO₃ had a third too little. So a rise in κ that comes from adding either may not be real.", "atoms_in_the_cell": {"Al": 5, "La": 30, "O": 60, "Y": 5}, "density_g_per_cm3": 5.961, "youngs_modulus_gpa": 79.098, "mean_coordination": 6.3, "mean_bond_length_angstrom": 2.385, "formation_energy_ev_per_atom": -3.643, "bulk_modulus_gpa": 81.301, "shear_modulus_gpa": 29.561, "failures": [], "structure_from_the_learned_potential": {"cubic_cell_side_angstrom": 11.68, "positions_angstrom": {"Al": [[10.335, 6.016, 0.859], [11.246, 2.926, 10.532], [2.356, 5.068, 3.951], [10.782, 8.677, 2.467], [11.114, 2.078, 3.92]], "La": [[3.591, 10.942, 2.431], [5.126, 2.186, 3.937], [8.638, 4.926, 8.724], [7.875, 7.856, 3.375], [7.352, 11.231, 2.651], [2.367, 8.976, 7.858], [7.388, 0.388, 6.274], [4.612, 6.692, 9.418], [7.792, 3.995, 5.459], [2.359, 4.97, 11.644], [4.811, 5.85, 5.946], [11.513, 6.443, 9.523], [7.317, 5.231, 0.037], [8.635, 2.585, 2.041], [1.804, 4.461, 7.563], [1.803, 8.95, 11.258], [11.092, 11.436, 0.841], [11.056, 10.564, 8.624], [5.411, 8.397, 0.53], [5.441, 2.796, 8.304], [8.687, 8.656, 10.572], [10.542, 10.673, 5.118], [5.42, 2.033, 0.079], [5.041, 9.499, 5.415], [8.588, 1.323, 9.944], [5.382, 10.667, 9.124], [10.8, 2.34, 7.121], [7.982, 8.032, 6.829], [2.066, 1.298, 9.982], [2.339, 0.45, 5.935]], "O": [[3.523, 6.499, 3.804], [4.357, 1.139, 9.722], [11.475, 8.664, 4.116], [0.484, 9.195, 1.58], [9.914, 3.223, 4.591], [0.881, 6.084, 4.14], [0.88, 10.491, 6.705], [1.08, 6.999, 7.356], [9.616, 3.561, 10.505], [6.728, 3.533, 10.109], [6.283, 3.657, 1.568], [1.532, 10.706, 9.644], [4.276, 7.761, 7.241], [10.167, 8.942, 6.666], [11.102, 1.532, 9.355], [2.871, 1.21, 3.593], [2.195, 6.782, 10.025], [3.992, 8.928, 10.141], [2.87, 9.717, 4.347], [5.95, 2.449, 6.147], [9.72, 10.96, 10.577], [9.496, 4.691, 1.693], [3.791, 10.698, 7.185], [3.112, 2.69, 0.089], [0.299, 5.921, 0.373], [0.403, 3.3, 3.133], [3.206, 8.664, 1.5], [0.957, 3.879, 9.942], [8.203, 10.171, 4.692], [4.01, 4.749, 8.211], [6.732, 7.08, 10.412], [6.728, 9.907, 11.007], [8.55, 2.934, 7.454], [7.843, 1.192, 0.495], [10.9, 4.79, 7.65], [2.833, 4.348, 5.465], [6.691, 9.894, 7.278], [5.853, 4.573, 4.24], [0.066, 2.077, 0.316], [6.939, 5.474, 7.17], [9.161, 7.241, 8.625], [6.701, 6.712, 1.803], [7.509, 1.769, 3.876], [10.363, 0.913, 2.817], [11.347, 8.634, 10.054], [1.824, 2.084, 7.614], [6.404, 7.547, 5.085], [9.425, 9.709, 2.065], [4.564, 5.857, 0.158], [10.204, 7.049, 2.281], [6.845, 0.794, 8.56], [9.689, 0.209, 7.036], [9.376, 6.247, 4.986], [5.307, 0.723, 1.926], [0.104, 1.166, 5.227], [1.855, 0.044, 0.97], [9.363, 6.481, 11.201], [5.487, 11.61, 4.665], [2.931, 4.272, 2.447], [6.014, 9.42, 2.616]], "Y": [[1.855, 2.204, 1.857], [10.699, 5.066, 3.556], [4.982, 5.371, 2.382], [11.214, 7.229, 5.893], [1.975, 8.097, 3.279]]}}, "structure_relaxed_by_dft": {"cubic_cell_side_angstrom": 11.671, "positions_angstrom": {"Al": [[10.336, 6.006, 0.873], [11.234, 2.938, 10.53], [2.352, 5.052, 3.942], [10.764, 8.673, 2.448], [11.123, 2.081, 3.92]], "La": [[3.559, 10.937, 2.449], [5.109, 2.197, 3.923], [8.621, 4.931, 8.698], [7.884, 7.835, 3.392], [7.342, 11.211, 2.615], [2.364, 8.972, 7.842], [7.37, 0.39, 6.263], [4.627, 6.692, 9.405], [7.795, 3.998, 5.437], [2.371, 4.971, 11.632], [4.798, 5.83, 5.938], [11.496, 6.432, 9.532], [7.331, 5.226, 0.033], [8.642, 2.577, 2.047], [1.81, 4.483, 7.543], [1.808, 8.942, 11.251], [11.093, 11.426, 0.808], [11.048, 10.532, 8.608], [5.406, 8.388, 0.548], [5.447, 2.814, 8.287], [8.691, 8.658, 10.599], [10.552, 10.668, 5.118], [5.42, 2.034, 0.075], [5.036, 9.477, 5.389], [8.584, 1.329, 9.917], [5.37, 10.667, 9.121], [10.795, 2.334, 7.127], [7.965, 8.042, 6.843], [2.062, 1.306, 9.973], [2.356, 0.469, 5.937]], "O": [[3.513, 6.483, 3.799], [4.361, 1.136, 9.722], [11.429, 8.65, 4.109], [0.483, 9.21, 1.582], [9.903, 3.212, 4.565], [0.883, 6.067, 4.166], [0.879, 10.5, 6.694], [1.082, 7.002, 7.352], [9.611, 3.587, 10.495], [6.72, 3.535, 10.111], [6.281, 3.657, 1.569], [1.506, 10.716, 9.658], [4.27, 7.749, 7.221], [10.16, 8.939, 6.673], [11.089, 1.538, 9.365], [2.855, 1.216, 3.591], [2.194, 6.776, 10.012], [3.999, 8.932, 10.139], [2.851, 9.681, 4.357], [5.906, 2.441, 6.127], [9.696, 10.941, 10.544], [9.491, 4.684, 1.703], [3.794, 10.695, 7.188], [3.106, 2.69, 0.086], [0.322, 5.919, 0.424], [0.425, 3.315, 3.153], [3.204, 8.643, 1.512], [0.94, 3.897, 9.93], [8.196, 10.149, 4.68], [4.002, 4.752, 8.212], [6.752, 7.06, 10.366], [6.719, 9.897, 11.025], [8.528, 2.928, 7.436], [7.86, 1.2, 0.486], [10.903, 4.785, 7.596], [2.842, 4.316, 5.445], [6.683, 9.887, 7.288], [5.868, 4.58, 4.223], [0.06, 2.089, 0.32], [6.887, 5.427, 7.192], [9.188, 7.222, 8.605], [6.717, 6.717, 1.796], [7.507, 1.756, 3.878], [10.406, 0.898, 2.811], [11.347, 8.621, 10.064], [1.837, 2.097, 7.619], [6.408, 7.525, 5.095], [9.393, 9.68, 2.006], [4.563, 5.873, 0.159], [10.193, 7.042, 2.289], [6.839, 0.803, 8.55], [9.672, 0.214, 7.029], [9.345, 6.228, 4.991], [5.292, 0.694, 1.9], [0.114, 1.182, 5.239], [1.848, 0.047, 0.968], [9.383, 6.48, 11.201], [5.442, 11.603, 4.656], [2.941, 4.265, 2.438], [6.0, 9.404, 2.631]], "Y": [[1.844, 2.209, 1.85], [10.697, 5.068, 3.56], [4.991, 5.388, 2.379], [11.185, 7.205, 5.914], [1.955, 8.078, 3.276]]}}, "run_times": ["melt and quench on the learned potential PET-MAD-S 1.6 (with VASP's single points, to correct its pressure), 6 runs (100 atoms): 5,795 to 9,196 s each on 4 vCPUs (AMD EPYC).", "r²SCAN+rVV10 relaxation in VASP, 6 runs (100 atoms): 743 to 2,549 s each on 16 vCPUs (AMD EPYC, Intel Xeon).", "r²SCAN response to a field in VASP, 4 runs (100 atoms): 2,498 to 5,116 s each on 16 vCPUs (AMD EPYC, Intel Xeon).", "r²SCAN+rVV10 force constants in VASP, 4 runs (100 atoms): 1,904 to 2,519 s each on 16 vCPUs (AMD EPYC, Intel Xeon).", "r²SCAN+rVV10 elastic constants in VASP, 6 runs (100 atoms): 2,503 to 3,330 s each on 16 vCPUs (AMD EPYC, Intel Xeon).", "HSE06 levels in VASP, 4 runs (100 atoms): 437 to 807 s each on 16 vCPUs (AMD EPYC, Intel Xeon).", "r²SCAN optical spectrum in VASP, 4 runs (100 atoms): 1,465 to 1,687 s each on 16 vCPUs (AMD EPYC, Intel Xeon).", "r²SCAN response to a field in VASP (again, by damped steps, as the Born charges had missed their sum rule) (100 atoms): 4,528 s on 16 vCPUs (AMD EPYC)."]}